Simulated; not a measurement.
{"formula": "Ni3Cu", "space_group": "Cmmm", "property": "magnetic ground state among collinear orders", "method": {"name": "r²SCAN", "program": "dft", "known_error": "On metals of V to Ni other than oxides and halides in our tests, it told rightly whether a magnet has a net moment or is an antiferromagnet in 82 of 96, made strong magnets' net moments 14% too large on average, and gave moments to 13 of 22 that have no magnetic order. Its competing phases and elements may have used any of our builds. Put on one zero, their energies agreed within 0.13 meV per atom in nine of ten, but about one magnetic run in fifty ended in another state."}, "notes": ["The moments are spins alone, and a site's is that within a sphere whose radius is about 0.4 of its atom's shortest bond.", "A label such as Ni1 counts that element's sites, in the structure's order.", "Moments that are too large can reverse the polarisation's sign, as they do in iron.", "In our tests r²SCAN made most magnetic metals' net moments too large, a few by over half. A weak moment can be several times too large, and even a large one may not be real."], "caution": "Some of these results are doubtful; see the notes after them.", "values": {"magnetic_order": "ferromagnetic", "kind_of_order_is_decided_in_this_method": false, "net_moment_μB_per_formula_unit": 1.91, "magnetisation_T": 0.51, "site_moments_μB": {"Ni1": 0.77, "Ni2": 0.67}, "spin_polarisation_at_fermi_level_percent": -68, "list_of_orders": [{"order": "parallel spins", "energy_meV_per_magnetic_atom": 0}, {"order": "spins opposed in none of the Ni1–Ni2 pairs at 2.40 Å, none of the Ni1–Ni1 pairs at 2.42 Å, none of the Ni2–Ni2 pairs at 2.42 Å and all at 4.20 Å", "energy_meV_per_magnetic_atom": 1.4}, {"order": "spins opposed in none of the Ni1–Ni2 pairs at 2.40 Å, half of the Ni1–Ni1 pairs at 2.42 Å, half of the Ni2–Ni2 pairs at 2.42 Å and none at 4.20 Å", "energy_meV_per_magnetic_atom": 42}, {"order": "spins opposed in all of the Ni1–Ni2 pairs at 2.40 Å, all of the Ni1–Ni1 pairs at 2.42 Å, all of the Ni2–Ni2 pairs at 2.42 Å and none at 4.20 Å (0.2 μB on Ni)", "energy_meV_per_magnetic_atom": 67}]}, "structure": {"cell": {"a": 2.531, "b": 4.129, "c": 8.272}, "sites": [["Ni", "2a", 0, 0, 0], ["Ni", "4l", 0, 0.5, 0.2464], ["Cu", "2d", 0, 0, 0.5]], "relaxed_in": "r²SCAN", "starting_structure": "a calculated one from the Materials Project"}, "ground_state": {"method": "r²SCAN", "program": "dft", "energy_above_hull_meV_per_atom": 97}, "notes_on_the_results": {"notes": ["By their coarse meshes of k-points, the list's energies can be several meV off.", "The polarisation is averaged over about 0.1 eV, and is negative since it favours the minority spin.", "Another structure of this formula, one from Alexandria in space group R-3m, lies 71 meV per atom below the crystal.", "The magnetic order is undecided, since the lowest states are too close to rank with confidence. One of them has opposed spins and no net moment, and the values are for another.", "This is the lowest state found from 20 collinear starts. The list's distances and energies, per Ni, are from rougher runs with fewer k-points, on the structure relaxed from parallel spins. With the two compared states relaxed and with the full k-points, the best other state lies 3.3 meV per Ni higher. The list leaves out further states, from +53 up."]}}